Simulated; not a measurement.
{"material": "amorphous Nb₀.₇Ta₀.₃O₂.₅ on monolayer WS₂", "family": "amorphous insulators on monolayer channels", "design": {"channel": "WS2", "host": "Nb", "guest": "Ta", "share": 0.3, "nitrogen": 0}, "what": "one cell of amorphous Nb₀.₇Ta₀.₃O₂.₅", "formula": "Nb21Ta9O75", "method": "Quenched from the melt with the learned potential PET-MAD, which also gave the vibrations, and relaxed with its cell in r²SCAN (our DFT code). The gap with vibrations is from one snapshot, so its difference from the gap at rest is noisy. A gap is at Γ. It passes over one filled level for every 20 anions, and up to as many empty ones that are spread over fewer than ten atoms. The number of empty levels that are passed over is 1 in r²SCAN, 1 in HSE06, and in dielectric-dependent PBE0 1 at rest and 0 in the snapshot. So those four gaps may not all end on the same level. With no empty level passed over in each, and the same filled ones, the gaps would be 3.59, 4.62, 5.24 and 4.87 eV. Our DFT code is version 0.2.0, and VASP is version 6.6.1, in our patched build r10. PET-MAD gives forces in two ways, as the gradient of its energy and by a quicker direct prediction, which needn't agree with it. This cell was quenched with the gradient, and the glasses in the method's own check against measurements with the direct forces. The optical permittivity is from r²SCAN in VASP.", "check_against_measurements": {"summary": "This method failed its check, against 20 barriers for holes by photoemission on MoS₂ and WS₂ of one or more layers. A change of insulator was 1.31 eV off (root mean square), where 0.5 was allowed and predicting no change gives 1.28. The values were 1.0 eV off, and the worst, one each of TiO₂ and ZnO, 2.5 eV. Three changes of channel on silica were 0.95 eV off, against 0.57. Six conduction edges by internal photoemission were from 0.4 eV too low to 1.4 eV too high. These figures are from before hydrogen was tethered to the anions in the melt. The channel's gap, which the barrier for electrons subtracts, is unchecked, as are the density, the permittivity and the bonds.", "properties": {}}, "caveats": ["By our own rule, a cell is partly crystallised if its cations' strongest Bragg peak is over half a perfect crystal's. Glassy ones have 0.15 to 0.4 of it, and some lie between.", "The hybrid's gaps of these glasses can miss those of real films by about 2 eV either way. Silica's is 9.9 eV against a measured 8.9 (Afanas'ev and Stesmans, 2000)."], "quench_ps": 14.1, "partly_crystallised": false, "density_g_cm3": 4.699, "optical_permittivity_zz": 4.261, "gap_ev": {"r2scan": 3.614, "hse06": 4.635, "dielectric_dependent_pbe0": 5.26, "dielectric_dependent_pbe0_with_vibrations": 4.867}, "cations": {"Nb": {"anions_around": 5.429, "median_bond_angstrom": 1.948}, "Ta": {"anions_around": 5.444, "median_bond_angstrom": 1.924}}, "largest_force_left_ev_angstrom": 0.045, "structure_from_learned_potential": {"lattice_angstrom": [[11.996, 0.0, 0.0], [0.0, 11.996, 0.0], [0.0, 0.0, 11.996]], "sites_fractional": [["O", 0.1994, 0.2992, 0.0289], ["Nb", 0.687, 0.3956, 0.8182], ["Nb", 0.0864, 0.7491, 0.2591], ["O", 0.9631, 0.1813, 0.7712], ["Nb", 0.4685, 0.6272, 0.1854], ["O", 0.3432, 0.8609, 0.4261], ["O", 0.1113, 0.1055, 0.5973], ["Nb", 0.4971, 0.1395, 0.1647], ["O", 0.6645, 0.9708, 0.6835], ["O", 0.3577, 0.678, 0.0939], ["Nb", 0.7696, 0.4696, 0.5213], ["O", 0.1819, 0.3052, 0.5351], ["O", 0.2817, 0.0798, 0.4507], ["Nb", 0.2867, 0.8286, 0.7678], ["O", 0.1466, 0.6797, 0.1285], ["O", 0.555, 0.9269, 0.3613], ["O", 0.5991, 0.2032, 0.261], ["O", 0.6533, 0.5656, 0.8186], ["O", 0.3637, 0.2672, 0.8721], ["Nb", 0.6918, 0.5957, 0.9745], ["O", 0.7754, 0.9274, 0.3172], ["O", 0.7124, 0.15, 0.5525], ["Nb", 0.2944, 0.4134, 0.5597], ["O", 0.835, 0.7807, 0.6466], ["O", 0.7725, 0.9124, 0.844], ["O", 0.5796, 0.2171, 0.0278], ["O", 0.3537, 0.3924, 0.4106], ["O", 0.908, 0.4464, 0.5476], ["O", 0.6341, 0.7837, 0.9415], ["O", 0.8285, 0.3743, 0.2474], ["O", 0.0004, 0.8723, 0.3584], ["Ta", 0.0798, 0.4041, 0.0799], ["O", 0.6825, 0.3533, 0.4416], ["Ta", 0.2329, 0.6252, 0.9998], ["O", 0.4493, 0.5578, 0.7461], ["O", 0.4584, 0.9877, 0.5787], ["O", 0.7591, 0.8645, 0.1101], ["O", 0.8304, 0.6832, 0.951], ["Ta", 0.6444, 0.8878, 0.2352], ["O", 0.2858, 0.7709, 0.6287], ["Nb", 0.3718, 0.4289, 0.8049], ["O", 0.5291, 0.1415, 0.4603], ["O", 0.411, 0.0646, 0.27], ["O", 0.3895, 0.2631, 0.1683], ["O", 0.9529, 0.6685, 0.2706], ["O", 0.1096, 0.8884, 0.1797], ["Ta", 0.0361, 0.9935, 0.088], ["Nb", 0.5094, 0.1825, 0.8999], ["O", 0.0221, 0.276, 0.1741], ["O", 0.5594, 0.5847, 0.0529], ["Ta", 0.3277, 0.7019, 0.4637], ["Nb", 0.9013, 0.2184, 0.9157], ["O", 0.6875, 0.5943, 0.5865], ["O", 0.9856, 0.3379, 0.9571], ["Ta", 0.5959, 0.8864, 0.8321], ["O", 0.7807, 0.5515, 0.3806], ["O", 0.3988, 0.1073, 0.0016], ["Nb", 0.0751, 0.0733, 0.7368], ["O", 0.9694, 0.8724, 0.0043], ["O", 0.4302, 0.8696, 0.8168], ["Ta", 0.2532, 0.1734, 0.967], ["O", 0.5809, 0.7444, 0.2172], ["O", 0.4692, 0.6752, 0.5438], ["O", 0.1198, 0.5205, 0.9761], ["O", 0.3336, 0.5131, 0.9359], ["Ta", 0.1617, 0.1747, 0.4437], ["Nb", 0.8308, 0.92, 0.6702], ["O", 0.2279, 0.7286, 0.883], ["O", 0.5805, 0.9977, 0.145], ["Nb", 0.5613, 0.636, 0.6631], ["O", 0.2117, 0.255, 0.3177], ["O", 0.76, 0.2558, 0.8511], ["Nb", 0.5769, 0.0875, 0.6143], ["Nb", 0.6724, 0.2065, 0.4091], ["O", 0.9662, 0.0848, 0.9676], ["Nb", 0.9124, 0.9913, 0.374], ["Nb", 0.8199, 0.8337, 0.9754], ["Nb", 0.4189, 0.9936, 0.4209], ["O", 0.2421, 0.4387, 0.7294], ["O", 0.5966, 0.7737, 0.7155], ["O", 0.4014, 0.6608, 0.3333], ["O", 0.7135, 0.3973, 0.6687], ["Nb", 0.8784, 0.2329, 0.2065], ["O", 0.268, 0.5662, 0.5272], ["O", 0.2022, 0.4464, 0.1854], ["Ta", 0.3165, 0.3671, 0.2577], ["O", 0.9757, 0.4932, 0.1495], ["O", 0.9431, 0.0529, 0.1984], ["O", 0.8086, 0.1547, 0.34], ["O", 0.1832, 0.7137, 0.3726], ["Nb", 0.8511, 0.5429, 0.2405], ["O", 0.7555, 0.5954, 0.1396], ["O", 0.4161, 0.3702, 0.6394], ["O", 0.1733, 0.0649, 0.0531], ["O", 0.7505, 0.4532, 0.9614], ["O", 0.1776, 0.1509, 0.8353], ["O", 0.5413, 0.356, 0.8476], ["O", 0.8685, 0.9818, 0.5257], ["O", 0.0275, 0.1125, 0.3917], ["O", 0.5708, 0.032, 0.8887], ["O", 0.4344, 0.4793, 0.2162], ["O", 0.1939, 0.9472, 0.7679], ["O", 0.5331, 0.1736, 0.7296], ["O", 0.9718, 0.953, 0.736], ["O", 0.8201, 0.213, 0.0687]]}, "structure_after_r2scan": {"lattice_angstrom": [[12.197, -0.026, 0.006], [-0.026, 12.093, 0.164], [0.006, 0.164, 11.453]], "sites_fractional": [["O", 0.1986, 0.2834, 0.0287], ["Nb", 0.684, 0.3931, 0.7853], ["Nb", 0.0812, 0.7536, 0.2665], ["O", 0.9992, 0.2126, 0.752], ["Nb", 0.4748, 0.6282, 0.1996], ["O", 0.3523, 0.8611, 0.4435], ["O", 0.1182, 0.0913, 0.5929], ["Nb", 0.5041, 0.129, 0.1568], ["O", 0.6583, 0.9647, 0.6519], ["O", 0.3721, 0.6727, 0.0934], ["Nb", 0.7383, 0.4836, 0.5325], ["O", 0.1753, 0.2985, 0.5335], ["O", 0.2824, 0.081, 0.4397], ["Nb", 0.2709, 0.8184, 0.7801], ["O", 0.1609, 0.6703, 0.1563], ["O", 0.5584, 0.9325, 0.3831], ["O", 0.6102, 0.2032, 0.2497], ["O", 0.6635, 0.559, 0.8118], ["O", 0.3673, 0.2676, 0.8779], ["Nb", 0.7044, 0.5664, 0.9799], ["O", 0.777, 0.9255, 0.3282], ["O", 0.7222, 0.1537, 0.5512], ["Nb", 0.2859, 0.4043, 0.5675], ["O", 0.8408, 0.7873, 0.6652], ["O", 0.7472, 0.9353, 0.8366], ["O", 0.5946, 0.1969, 0.0085], ["O", 0.3547, 0.3847, 0.4148], ["O", 0.8079, 0.4357, 0.6654], ["O", 0.6068, 0.8432, 0.9531], ["O", 0.831, 0.3614, 0.2326], ["O", 0.0028, 0.8786, 0.3563], ["Ta", 0.0951, 0.3897, 0.0824], ["O", 0.6783, 0.3637, 0.4361], ["Ta", 0.236, 0.608, 0.0254], ["O", 0.4445, 0.5596, 0.7557], ["O", 0.4551, 0.0174, 0.5951], ["O", 0.7492, 0.8374, 0.128], ["O", 0.7946, 0.6942, 0.9327], ["Ta", 0.6457, 0.8826, 0.2559], ["O", 0.2685, 0.759, 0.6362], ["Nb", 0.3708, 0.4307, 0.814], ["O", 0.5393, 0.1581, 0.4653], ["O", 0.4218, 0.0617, 0.2713], ["O", 0.4062, 0.2625, 0.1656], ["O", 0.9553, 0.667, 0.2698], ["O", 0.0894, 0.8723, 0.1516], ["Ta", 0.0233, 0.9905, 0.0663], ["Nb", 0.5139, 0.2035, 0.8791], ["O", 0.0207, 0.2609, 0.1666], ["O", 0.5794, 0.5901, 0.0605], ["Ta", 0.315, 0.6996, 0.4747], ["Nb", 0.9169, 0.237, 0.8915], ["O", 0.6852, 0.6259, 0.5455], ["O", 0.9879, 0.3547, 0.9563], ["Ta", 0.573, 0.8951, 0.807], ["O", 0.8407, 0.5145, 0.4077], ["O", 0.4101, 0.1012, 0.0057], ["Nb", 0.0785, 0.0758, 0.7424], ["O", 0.9283, 0.8911, 0.9869], ["O", 0.4132, 0.8688, 0.8119], ["Ta", 0.2624, 0.1555, 0.9736], ["O", 0.583, 0.7373, 0.2477], ["O", 0.461, 0.6702, 0.5517], ["O", 0.1104, 0.5214, 0.9882], ["O", 0.3308, 0.498, 0.9535], ["Ta", 0.1633, 0.1732, 0.4344], ["Nb", 0.8252, 0.9262, 0.6758], ["O", 0.2289, 0.7138, 0.9018], ["O", 0.5911, 0.9922, 0.1534], ["Nb", 0.5616, 0.6221, 0.6611], ["O", 0.2148, 0.2624, 0.3039], ["O", 0.7861, 0.2676, 0.8121], ["Nb", 0.5884, 0.1068, 0.6258], ["Nb", 0.6763, 0.2162, 0.4013], ["O", 0.9952, 0.0987, 0.9376], ["Nb", 0.9139, 0.9966, 0.3715], ["Nb", 0.7809, 0.8391, 0.9737], ["Nb", 0.4202, 0.9945, 0.4362], ["O", 0.2394, 0.4423, 0.7349], ["O", 0.5921, 0.7613, 0.7275], ["O", 0.3851, 0.6606, 0.3339], ["O", 0.6043, 0.4554, 0.6384], ["Nb", 0.8769, 0.2221, 0.1896], ["O", 0.2645, 0.5571, 0.5264], ["O", 0.2337, 0.454, 0.1609], ["Ta", 0.3332, 0.3661, 0.2532], ["O", 0.0196, 0.4667, 0.2051], ["O", 0.937, 0.0461, 0.1838], ["O", 0.8114, 0.1508, 0.3339], ["O", 0.1753, 0.7296, 0.393], ["Nb", 0.8843, 0.5207, 0.2483], ["O", 0.7954, 0.5632, 0.1264], ["O", 0.4037, 0.3549, 0.6498], ["O", 0.1746, 0.0515, 0.0544], ["O", 0.739, 0.4201, 0.947], ["O", 0.2074, 0.133, 0.8278], ["O", 0.5386, 0.3711, 0.8577], ["O", 0.8744, 0.9905, 0.5264], ["O", 0.0299, 0.1168, 0.3792], ["O", 0.5354, 0.0581, 0.804], ["O", 0.4542, 0.4774, 0.2278], ["O", 0.1721, 0.9289, 0.7835], ["O", 0.5968, 0.2347, 0.7243], ["O", 0.9569, 0.9781, 0.7449], ["O", 0.8297, 0.2003, 0.0406]]}, "run_times": ["r²SCAN and HSE06 on the channel in our DFT code, 2 runs (3 to 12 atoms): 22 to 28 s each on 16 vCPUs (AMD EPYC, Intel Xeon).", "melt and quench of the film with PET-MAD, 16 runs (117 atoms): 843 to 2,628 s each on 4 vCPUs (AMD EPYC, Intel Xeon).", "relaxation of the sheet on the film with PET-MAD and D3, 16 runs (153 atoms): 377 to 620 s each on 4 vCPUs (AMD EPYC).", "r²SCAN+rVV10 relaxation of the stack in our DFT code, 16 runs (153 atoms): 57 to 118 s each on 16 vCPUs (AMD EPYC).", "melt, quench and vibrations of the glass with PET-MAD, on its energy's gradient, 6 runs (105 atoms): 3,371 to 3,501 s each on 4 vCPUs (AMD EPYC).", "r²SCAN relaxation of the glass in our DFT code, 6 runs (105 atoms): 196 to 730 s each on 16 vCPUs (AMD EPYC).", "levels of the glass in our DFT code, once with HSE06 and twice with dielectric-dependent PBE0, 6 runs (105 atoms): 319 to 610 s each on 16 vCPUs (AMD EPYC, Intel Xeon)."]}